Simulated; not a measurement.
{"formula": "Y2W2O7", "space_group": "C2/m", "property": "relaxed structure and formation energy", "method": {"name": "r²SCAN+U (U = 3 eV on W)", "program": "dft", "known_error": "On oxides and halides with a U in our tests, it missed measured formation enthalpies by 0.03 eV per atom and volumes by 1% on average. Its competing phases and elements may have used one too. Put on one zero, their energies agreed within 0.13 meV per atom in nine of ten, but about one magnetic run in fifty ended in another state."}, "notes": ["The values with spin–orbit coupling rest on a further run, with no atom moved and the spins started along c. All the others leave it out.", "The hull is built from a list of measured and predicted phases of these elements, in the same method. Most of those were relaxed by a learned potential and then loosely by DFT, which in a few left the potential's cell as it was.", "The energies of the metals with a U, and of O₂, F₂ and Cl₂, each have a shift that is fitted to measured formation enthalpies.", "A label such as Y1 counts that element's sites, in the structure's order.", "The formation energy is relative to hcp Y (ferromagnetic in r²SCAN+U, unlike the real metal; the moments lower it by about 40 meV per atom), W's fitted energy and O₂'s fitted energy.", "Its gap is called direct or indirect in the zone of the magnetic cell, which is twice as large as the crystal's primitive cell and folds its bands.", "The formation energy isn't corrected for spin–orbit coupling.", "The gap in r²SCAN+U may be too narrow, but a U on Mo or W can also open a gap in a crystal that is really a metal.", "The magnetic orders were compared without spin–orbit coupling, which is strong on W, and can change which is lowest.", "r²SCAN+U can choose the wrong magnetic order, or give one to a crystal that really has none."], "caution": "Some of these results are doubtful; see the notes after them.", "structure": {"cell": {"a": 12.416, "b": 7.274, "c": 7.307, "beta": 123.97}, "sites": [["Y", "2a", 0, 0, 0], ["Y", "2c", 0, 0, 0.5], ["Y", "4e", 0.25, 0.25, 0], ["W", "2b", 0, 0.5, 0], ["W", "2d", 0, 0.5, 0.5], ["W", "4f", 0.25, 0.25, 0.5], ["O", "4i", 0.1243, 0, 0.8749], ["O", "4i", 0.1628, 0, 0.3929], ["O", "4i", 0.4094, 0, 0.1522], ["O", "8j", 0.1199, 0.2929, 0.1621], ["O", "8j", 0.1309, 0.2753, 0.6039]], "relaxed_in": "r²SCAN+U (U = 3 eV on W)", "before_relaxation": {"source": "a calculated one from the Alexandria database", "space_group": "C2/m", "cell": {"a": 12.656, "b": 7.39, "c": 7.426, "beta": 124.13}, "sites": [["Y", "2a", 0, 0, 0], ["Y", "2c", 0, 0, 0.5], ["Y", "4e", 0.25, 0.25, 0], ["W", "2b", 0, 0.5, 0], ["W", "2d", 0, 0.5, 0.5], ["W", "4f", 0.25, 0.25, 0.5], ["O", "4i", 0.1243, 0, 0.8763], ["O", "4i", 0.1627, 0, 0.3922], ["O", "4i", 0.409, 0, 0.1507], ["O", "8j", 0.1195, 0.2929, 0.1622], ["O", "8j", 0.1309, 0.2743, 0.6043]]}}, "values": {"formation_energy_eV_per_atom": -2.937, "energy_above_hull_meV_per_atom": 52, "band_gap_eV": 1.42, "gap_is_direct": false, "least_direct_gap_eV": 1.49, "density_g_per_cm3": 7.98, "volume_Å3_per_atom": 12.44, "magnetic_order": "antiferromagnetic", "kind_of_order_is_decided_in_this_method": false, "net_moment_μB_per_formula_unit": 0.0, "band_gap_with_spin_orbit_eV": 1.31, "dimensions_of_bonding": 3, "is_polar": false, "nearest_neighbours_Å": {"W–O": 1.98, "Y–O": 2.19}, "neighbours": {"Y1, Y2 and Y3": "8 O at 2.19 to 2.54 Å", "W1": "6 O at 1.98 Å [WO₆ octahedron, angles 81 to 99°]", "W2": "6 O (4 at 2.12 and 2 at 2.13 Å) [WO₆ octahedron, angles 78 to 102°]", "W3": "6 O (2 at 2.01, 2 at 2.04 and 2 at 2.08 Å) [WO₆ octahedron, angles 78 to 102°]", "O1": "4 Y (1 at 2.19, 2 at 2.23 and 1 at 2.27 Å)", "O2, O3, O4 and O5": "2 W at 1.98 to 2.13 Å (121 to 130° apart) and 2 Y at 2.41 to 2.54 Å"}, "shortest_distances_of_other_pairs_Å": {"Y–Y": 3.6, "Y–W": 3.6, "W–W": 3.6}, "lowest_mixture_of_other_formulas": [{"formula": "Y2WO6", "space_group": "P2/c", "share_of_atoms": 0.818, "formation_energy_eV_per_atom": -3.321, "structure_is_from": "the Materials Project"}, {"formula": "WO2", "space_group": "P4_2/mnm", "share_of_atoms": 0.136, "formation_energy_eV_per_atom": -1.988, "structure_is_from": "the Materials Project"}, {"formula": "W", "share_of_atoms": 0.045}], "energy_above_that_mixture_meV_per_atom": 52}, "notes_on_the_results": {"notes": ["One compound that might be among its lowest competing phases, W₈O₂₁ (from the Materials Project, space group Pbam, with 116 atoms in its primitive cell), went uncalculated, so the energy above the hull may be too low.", "DFT reaches this structure both by itself and after a learned potential has taken the relaxation's first steps. No distortion of lower symmetry was looked for, except any that an order of spins or orbitals brings, so the crystal may be unstable against one.", "Another structure of this formula, one from the Materials Project in space group I4_1/a, lies 5 meV per atom below the crystal. That structure has a formation energy of −2.942 eV per atom and 12.5 Å³ per atom, and is listed with 22 atoms in its primitive cell. On its own mesh of k-points, that structure's gap is 1.2 eV in r²SCAN+U (a full calculation may find another magnetic order, and a gap that differs by about 1 eV).", "The lowest calculated mixture of competing phases rests on the fitted energy of W, with which that metal's compounds are usually off by 0.1 eV for each of its atoms, and seldom by over 0.3. Alloys and other metal-rich compounds of W are left out in r²SCAN+U, and one of them might lower the mixture.", "The magnetic order is undecided, since the lowest states are too close to rank with confidence.", "In its magnetic order, a distortion shifts atoms by up to 0.05 Å, which is averaged out in the structure that is given.", "Occupations of the d shells' natural orbitals, out of 1 for each spin, with U = 3 eV on W: W1, majority 0.97, 0.38 × 2, 0.31, 0.30 and minority 0.36 × 2, 0.24, 0.23, 0.17; W2, majority 0.97 × 2, 0.93, 0.29, 0.28 and minority 0.25 × 2, 0.10, 0.09, 0.08; W3, majority 0.97, 0.96, 0.36, 0.32, 0.23 and minority 0.32, 0.29, 0.19, 0.14, 0.12.", "The electrons with a U may settle in several states, and this is the lowest that a search found in this cell.", "Its band edges weren't searched for again with spin–orbit coupling, so its gap with that may be too wide."]}, "run_times": {"relaxation_and_ground_state": ["The learned potential PET-MAD, first guess at the structure, which DFT may not use (22 atoms): 13 s on 4 vCPUs (AMD EPYC).", "r²SCAN+U single point, 24 runs (spin-polarised): from 7 s (22 atoms, 48 k-points, light settings) to 35 s (44 atoms, 24 k-points, light settings) on 16 vCPUs (AMD EPYC), summing to 7.6 min.", "r²SCAN+U single point, 3 runs (22 atoms): from 18 s to 27 s (both of those: 36 k-points, spin-polarised) on 4 vCPUs (AMD EPYC), summing to 64 s.", "r²SCAN+U search for the lowest filling of the orbitals, 4 runs (spin-polarised, light settings): from 24 s (44 atoms, 4 k-points) to 4.6 min (22 atoms, 2×2×2 k-mesh) on 4 vCPUs (AMD EPYC), summing to 12 min.", "r²SCAN+U relaxation, 10 runs: from 10 s (22 atoms, 4×4×4 k-mesh, 2 steps) to 97 s (44 atoms, 72 k-points, spin-polarised, 2 steps) on 16 vCPUs (AMD EPYC), summing to 6.5 min.", "r²SCAN+U single point with band energies, 2 runs (44 atoms, 72 k-points, spin-polarised): 1.7 min (bands at 24 k-points) and 2.2 min (bands at 52 k-points) on 16 vCPUs (AMD EPYC).", "r²SCAN+U+SOC single point with band energies (44 atoms, 15 k-points, bands at 10 k-points): 9.5 min on 16 vCPUs (AMD EPYC).", "Together these used 8.2 vCPU-hours."]}}